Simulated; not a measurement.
{"formula": "Rh5IrPt6", "space_group": "Immm", "property": "relaxed structure and formation energy", "method": {"name": "r²SCAN", "program": "our DFT code", "known_error": "On alloys and other crystals with few anions or none in our tests, it missed measured formation enthalpies by 0.05 eV per atom and volumes by 1.5% on average. Its competing phases and elements may have used any of our builds. Put on one zero, their energies agreed within 0.13 meV per atom in nine of ten, but about one magnetic run in fifty ended in another state."}, "notes": ["A learned potential took the relaxation's first steps, and DFT finished it. No distortion of lower symmetry was looked for, except any that an order of spins or orbitals brings, so the crystal may be unstable against one.", "The values with spin–orbit coupling rest on a further run, with no atom moved. All the others leave it out. In our tests on six compounds, our DFT code and VASP differed by 0.01 eV per atom on average in the coupling's effect on the formation energy.", "The hull is built from a list of measured and predicted phases of these elements, in the same method. Most of those were relaxed by a learned potential and then loosely by DFT, which in a few left the potential's cell as it was.", "In our tests the cohesive energies of 22 transition metals missed by 0.4 eV per atom on average, and a compound carries its elements' errors in proportion.", "The states at the Fermi level are averaged over about 0.1 eV.", "A label such as Rh1 counts that element's sites, in the structure's order.", "The formation energy is relative to fcc Rh, fcc Ir and fcc Pt.", "Our list of phases has no other structure of this formula, so none was compared."], "caution": "Some of these results are doubtful; see the notes after them.", "structure": {"cell": {"a": 3.877, "b": 7.731, "c": 11.636}, "sites": [["Rh", "2a", 0, 0, 0], ["Rh", "4i", 0, 0, 0.3335], ["Rh", "4j", 0.5, 0, 0.1659], ["Ir", "2d", 0.5, 0, 0.5], ["Pt", "4h", 0, 0.2494, 0.5], ["Pt", "8l", 0, 0.2505, 0.1666]], "relaxed_in": "r²SCAN", "before_relaxation": {"source": "a calculated one from the Alexandria database", "space_group": "Immm", "cell": {"a": 3.911, "b": 7.815, "c": 11.723}, "sites": [["Rh", "2a", 0, 0, 0], ["Rh", "4i", 0, 0, 0.3336], ["Rh", "4j", 0.5, 0, 0.1658], ["Ir", "2d", 0.5, 0, 0.5], ["Pt", "4h", 0, 0.249, 0.5], ["Pt", "8l", 0, 0.2506, 0.1665]]}}, "values": {"formation_energy_eV_per_atom": 0.0, "energy_above_hull_meV_per_atom": 36, "cohesive_energy_eV_per_atom": 5.7, "band_gap_eV": 0.0, "states_at_fermi_level_per_eV_per_atom": 1.55, "unenhanced_sommerfeld_coefficient_mJ_per_K2_per_mol_of_atoms": 3.66, "density_g_per_cm3": 17.88, "volume_Å3_per_atom": 14.53, "magnetic_order": "none", "kind_of_order_is_decided_in_this_method": false, "list_of_orders": [{"order": "parallel spins (0.3 μB on Rh and 0.2 μB on Pt)", "energy_meV_per_magnetic_atom": -2.3}, {"order": "no moments", "energy_meV_per_magnetic_atom": 0}], "formation_energy_with_spin_orbit_eV_per_atom": -0.012, "band_gap_with_spin_orbit_eV": 0.0, "states_at_fermi_level_with_spin_orbit_per_eV_per_atom": 1.42, "dimensions_of_bonding": 3, "is_polar": false, "nearest_neighbours_Å": {"Ir–Pt": 2.73, "Rh–Pt": 2.73, "Rh–Rh": 2.74}, "neighbours": {"Rh1": "4 Rh at 2.74 Å and 8 Pt at 2.74 Å [cuboctahedron]", "Rh2": "8 Pt (6 at 2.73 and 2 at 2.74 Å), 2 Ir at 2.74 Å and 2 Rh at 2.75 Å [cuboctahedron]", "Rh3": "8 Pt (2 at 2.73 and 6 at 2.74 Å) and 4 Rh (2 at 2.74 and 2 at 2.75 Å) [cuboctahedron]", "Ir": "8 Pt at 2.73 Å and 4 Rh at 2.74 Å [cuboctahedron]", "Pt1": "6 Rh (4 at 2.73 and 2 at 2.74 Å), 2 Ir at 2.73 Å and 4 Pt at 2.74 Å [cuboctahedron]", "Pt2": "1 Ir at 2.73 Å, 7 Rh (2 at 2.73 and 5 at 2.74 Å) and 4 Pt at 2.74 Å [cuboctahedron]"}, "shortest_distances_of_other_pairs_Å": {"Ir–Ir": 3.88}, "lowest_mixture_of_other_formulas": [{"formula": "RhPt2", "space_group": "Immm", "share_of_atoms": 0.5, "formation_energy_eV_per_atom": -0.028, "structure_is_from": "Alexandria"}, {"formula": "Rh2IrPt", "space_group": "P4/mmm", "share_of_atoms": 0.333, "formation_energy_eV_per_atom": -0.05, "structure_is_from": "our own calculations"}, {"formula": "RhPt", "space_group": "I4_1/amd", "share_of_atoms": 0.167, "formation_energy_eV_per_atom": -0.029, "structure_is_from": "Alexandria"}], "energy_above_that_mixture_meV_per_atom": 36}, "notes_on_the_results": {"notes": ["The magnetic order is undecided, since the lowest states are too close to rank with confidence. One of them has a net moment of 2.7 μB per formula unit, and the values are for another.", "This is the lowest state found from 12 collinear starts. The list's distances and energies, per Rh or Pt atom, are from rougher runs with fewer k-points, on the structure relaxed from parallel spins. With the full k-points, and relaxed only where that promised a gain, this state lies within 0.1 meV per Rh or Pt atom of parallel spins."]}, "run_times": {"relaxation_and_ground_state": ["The learned potential PET-MAD, first guess at the structure, which DFT may not use (12 atoms): 17 s on 4 vCPUs (AMD EPYC).", "Our DFT code, r²SCAN single point, 26 runs (12 atoms): from 10 s (288 k-points, light settings) to 40 s (189 k-points, spin-polarised, light settings) on 4 vCPUs (Intel Xeon), summing to 12 min.", "Our DFT code, r²SCAN single point, 21 runs: from 15 s (12 atoms, 540 k-points) to 2.4 min (24 atoms, 144 k-points, spin-polarised, light settings) on 16 vCPUs (Intel Xeon), summing to 20 min.", "Our DFT code, r²SCAN relaxation, 2 runs (12 atoms, 288 k-points, spin-polarised): 32 s (5 steps) and 37 s (4 steps) on 16 vCPUs (Intel Xeon).", "Our DFT code, r²SCAN single point (12 atoms, 189 k-points, spin-polarised, light settings): 2.0 min on 16 vCPUs (Intel Xeon).", "Our DFT code, r²SCAN single point with band energies (12 atoms, 288 k-points, bands at 192 k-points): 14 s on 16 vCPUs (Intel Xeon).", "Our DFT code, r²SCAN single point with density of states (12 atoms, 135 k-points, 1,080-point k-mesh for the density of states): 12 s on 16 vCPUs (Intel Xeon).", "Our DFT code, r²SCAN+SOC single point with density of states (12 atoms, 135 k-points, 1,080-point k-mesh for the density of states): 70 s on 16 vCPUs (Intel Xeon).", "Together these used 7.5 vCPU-hours."]}}